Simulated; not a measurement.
{"formula": "Sr2GeSe2S2", "space_group": "Ama2", "property": "Seebeck coefficient against doping and temperature", "of": {"carriers": "holes"}, "method": {"name": "Boltzmann equation at a constant relaxation time, on r²SCAN's bands with spin–orbit coupling and without rVV10", "program": "The DFT code and BoltzTraP2 26.3.1", "known_error": "In our only tests with gaps over 1 eV in r²SCAN, on three oxides and TiCoSb, whose gaps reach 2.2 eV, it fell short of all 14 measured coefficients, typically by a third. Our checks add no k-points between the lines that a note describes, so a value can occasionally be off by several times what they show, above all where many bands cross near an edge, as in a supercell."}, "notes": ["Each mass is that of one parabolic band with as many holes and the same conductivity or Seebeck coefficient.", "The values without an axis are for grains of all orientations side by side.", "While one sign of carrier conducts, the coefficient depends on how the relaxation time changes with energy, and not on its length. The second set of values has scattering in proportion to the density of states, which in doped crystals missed measurements by more, nearly always falling short, and sometimes had the wrong sign.", "The highest power factor is sought among the dopings of 10¹⁷ to 10²¹ per cm³ that give the coefficient the carriers' own sign, and leave the Fermi level within 0.5 eV of the gap.", "Doping only moves the Fermi level in the static crystal's bands, which is crude at 10²¹ per cm³. Phonon drag and polarons are left out, and whether the crystal can be so doped or so heated isn't calculated.", "The remaining notes are on the crystal's structure and ground state.", "The gap in r²SCAN+rVV10 is typically 20 to 30% too narrow, by our tests."], "values": {"net_doping_per_cm3": [1e+18, 1e+19, 1e+20, 1e+21], "seebeck_coefficient_microvolt_per_K": {"300 K": [607, 411, 228, 86], "600 K": [714, 516, 320, 137], "900 K": [764, 566, 368, 176]}, "seebeck_coefficient_with_scattering_by_density_of_states_microvolt_per_K": {"300 K": [498, 303, 132, 20], "600 K": [626, 428, 235, 66], "900 K": [692, 494, 297, 111]}, "seebeck_coefficient_by_axis_microvolt_per_K": {"a": {"300 K": [590, 394, 214, 77], "600 K": [702, 504, 309, 130], "900 K": [757, 558, 361, 170]}, "b": {"300 K": [624, 427, 242, 102], "600 K": [727, 529, 333, 146], "900 K": [773, 575, 377, 183]}, "c": {"300 K": [625, 428, 241, 88], "600 K": [721, 523, 327, 140], "900 K": [768, 570, 372, 179]}}, "conductivity_over_relaxation_time_1e18_per_ohm_m_s": {"300 K": [0.018, 0.18, 1.7, 12], "600 K": [0.012, 0.11, 1.1, 8.8], "900 K": [0.0077, 0.077, 0.75, 6.4]}, "conductivity_over_relaxation_time_by_axis_1e18_per_ohm_m_s": {"a": {"300 K": [0.027, 0.27, 2.4, 16], "600 K": [0.015, 0.15, 1.5, 11], "900 K": [0.0098, 0.098, 0.96, 7.9]}, "b": {"300 K": [0.008, 0.08, 0.77, 6.5], "600 K": [0.0058, 0.058, 0.57, 4.8], "900 K": [0.0041, 0.041, 0.4, 3.5]}, "c": {"300 K": [0.019, 0.19, 1.9, 15], "600 K": [0.013, 0.13, 1.3, 11], "900 K": [0.0092, 0.091, 0.9, 7.7]}}, "fermi_level_below_the_valence_band_top_eV": {"300 K": [-0.11, -0.05, 0.02, 0.12], "600 K": [-0.3, -0.18, -0.06, 0.08], "900 K": [-0.52, -0.35, -0.17, 0.03]}, "conductivity_mass_in_electron_masses": {"300 K": [1.6, 1.6, 1.7, 2.3], "600 K": [2.4, 2.5, 2.5, 3.2], "900 K": [3.7, 3.7, 3.7, 4.4]}, "seebeck_mass_in_electron_masses": {"300 K": [2.4, 2.4, 2.6, 3.0], "600 K": [2.8, 2.8, 2.8, 2.7], "900 K": [2.7, 2.7, 2.7, 2.6]}, "highest_power_factor_over_relaxation_time_1e10_W_per_m_K2_s": {"300 K": 11, "600 K": 18, "900 K": 20}, "doping_at_that_power_factor_per_cm3": {"300 K": 4e+20, "600 K": 6e+20, "900 K": 8e+20}, "seebeck_coefficient_at_that_power_factor_microvolt_per_K": {"300 K": 138, "600 K": 181, "900 K": 192}, "gap_of_these_bands_eV": 2.54}, "structure": {"cell": {"a": 10.034, "b": 10.278, "c": 7.245}, "sites": [["Sr", "4a", 0, 0, 0], ["Sr", "4b", 0.25, 0.1815, 0.4553], ["Ge", "4b", 0.25, 0.2818, 0.9604], ["Se", "8c", 0.0583, 0.2917, 0.1479], ["S", "4b", 0.25, 0.0867, 0.8275], ["S", "4b", 0.25, 0.4295, 0.7341]], "relaxed_in": "r²SCAN+rVV10", "starting_structure": "a calculated one, made by putting other elements into a structure from the Materials Project or the Crystallography Open Database and relaxing it with the learned potential PET-OMat"}, "ground_state": {"method": "r²SCAN+rVV10", "program": "dft", "energy_above_hull_meV_per_atom": 0, "magnetic_order": "none"}, "notes_on_the_results": {"notes": ["The bands have a gap of 2.54 eV, against a gap of 2.61 eV without spin–orbit coupling.", "Within 0.3 eV of their top, the valence bands have maxima at Γ (one valley), at the zone-boundary point k = (0, 1, 0) (one valley, 0.02 eV lower), at Γ (one valley, 0.06 eV lower), at the zone-boundary point k = (0.5, 0.5, 0.5) (2 valleys, 0.12 eV lower) and further off at other points. Here k is in the reciprocal axes of the conventional cell. Valleys with a barrier of under 15 meV between them count as one. Where two bands cross, the interpolation can make the crossing look like a valley.", "The sums count the calculated bands' states within 1.2 eV of the band edges, with BoltzTraP2's limit on the Fermi function's argument (fd._FD_XMAX) set to 60. For the second set, our script finds the mean squared velocity at each energy in bins of 0.005 meV, on up to eight randomly shifted k-meshes.", "BoltzTraP2 interpolated the bands from 389 k-points that symmetry leaves distinct, and misses further points near the edges by about 1 meV. The crystal's lattice planes lie up to 10.0 Å apart, so each k-point near a band edge was put on a line of 12 across the zone, at right angles to those planes. As a check, the sums were repeated with lines of half as many, and with a Fourier series that is smoother from one line to the next, each time with other random shifts. That changes the given tables of Seebeck coefficients and conductivities by 1% or less, with a coefficient's size taken as at least 86 μV/K and at most 500."]}, "run_times": {"this_property": ["r²SCAN single point, 2 runs (14 atoms): 19 s (32 k-points) and 36 s (108 k-points) on 4 vCPUs (AMD EPYC).", "r²SCAN single point with band energies (14 atoms, 32 k-points, bands at 54 k-points): 17 s on 16 vCPUs (AMD EPYC).", "r²SCAN single point with band energies (14 atoms, 32 k-points, bands at 8 k-points): 20 s on 4 vCPUs (AMD EPYC).", "r²SCAN+SOC single point with band energies, 3 runs (14 atoms, 32 k-points): from 43 s (bands at 26 k-points) to 2.0 min (bands at 82 k-points) on 16 vCPUs (Intel Xeon), summing to 3.6 min.", "r²SCAN+SOC single point with band energies, 2 runs (14 atoms, 32 k-points, bands at 140 k-points): 3.8 to 5.6 min each on 16 vCPUs (Intel Xeon).", "BoltzTraP2, band interpolation and Boltzmann transport, 3 runs (14 atoms, 24 bands): from 26 s (263 irreducible k-points) to 27 s (389 irreducible k-points) on 4 vCPUs (Intel Xeon), summing to 79 s.", "BoltzTraP2, band interpolation and search for valleys (14 atoms, 24 bands, 115 irreducible k-points): 3 s on 4 vCPUs (AMD EPYC).", "Together these used 3.7 vCPU-hours."]}}